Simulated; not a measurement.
{"formula": "Rb2Cr2O7", "space_group": "P-1", "property": "effective masses", "method": {"name": "r²SCAN without spin–orbit coupling or phonons, as the bare bands' conductivity masses, averaged over each edge's carriers at 300 K", "program": "The DFT code and BoltzTraP2 26.3.1"}, "notes": ["A carrier's mass is the harmonic mean over directions.", "The distance to the next band is the least at one k-point, among the states within 0.1 eV of the edge.", "A density-of-states mass gives the effective density of states at 300 K, and can lie under the conductivity mass where a band isn't parabolic.", "Values are capped at 50 mₑ. A heavier mass is only rough, and the interpolation's noise can make it far too light.", "Coordinates of k are in the reciprocal axes of the conventional cell.", "The remaining notes are on the crystal's structure and ground state.", "In a chromate or an alkali metal's vanadate, the gap in r²SCAN can be too wide, as four were by 15 to 23% in our tests."], "caution": "Some of these results are doubtful; see the notes after them.", "values": {"electron_mass_mₑ": 38, "electron_masses_by_direction_mₑ": {"at 18° from the normal to the ac plane": 23, "at 5° from [101]": "over 50", "at 31° from the normal to the bc plane": "over 50"}, "electron_density_of_states_mass_mₑ": 17, "effective_density_of_conduction_states_at_300_K_per_cm3": 1.7e+21, "conduction_bottom_at": "zone-boundary point k = (0.5, 0, 0.5)", "distance_to_the_next_conduction_band_eV": 0.0, "hole_mass_mₑ": "over 50", "hole_masses_by_direction_mₑ": {"at 16° from the normal to the bc plane": "over 50", "at 11° from the normal to the ab plane": "over 50", "at 20° from b": "over 50"}, "hole_density_of_states_mass_mₑ": 21, "effective_density_of_valence_states_at_300_K_per_cm3": 2.3e+21, "valence_top_at": "zone-boundary point k = (0, 0.5, 0.5)", "distance_to_the_next_valence_band_eV": 0.04}, "structure": {"cell": {"a": 7.634, "b": 7.711, "c": 13.563, "alpha": 82.1, "beta": 87.63, "gamma": 87.13}, "sites": [["Rb", "2i", 0.0595, 0.197, 0.344], ["Rb", "2i", 0.2877, 0.6192, 0.1567], ["Rb", "2i", 0.2733, 0.2889, 0.6368], ["Rb", "2i", 0.386, 0.8789, 0.8614], ["Cr", "2i", 0.1503, 0.1308, 0.09], ["Cr", "2i", 0.2021, 0.7159, 0.415], ["Cr", "2i", 0.2103, 0.3903, 0.8941], ["Cr", "2i", 0.435, 0.7464, 0.6092], ["O", "2i", 0.0121, 0.9541, 0.845], ["O", "2i", 0.0386, 0.8451, 0.4396], ["O", "2i", 0.0731, 0.2689, 0.9842], ["O", "2i", 0.0883, 0.4893, 0.8083], ["O", "2i", 0.1283, 0.5483, 0.3746], ["O", "2i", 0.2554, 0.2467, 0.156], ["O", "2i", 0.2842, 0.9809, 0.0552], ["O", "2i", 0.3124, 0.6434, 0.5267], ["O", "2i", 0.314, 0.5269, 0.9467], ["O", "2i", 0.3323, 0.8159, 0.3326], ["O", "2i", 0.3173, 0.9034, 0.6494], ["O", "2i", 0.3493, 0.2564, 0.8476], ["O", "2i", 0.3886, 0.1822, 0.4465], ["O", "2i", 0.4802, 0.5984, 0.701]], "relaxed_in": "r²SCAN", "starting_structure": "a calculated one from the Materials Project"}, "ground_state": {"method": "r²SCAN", "program": "dft", "energy_above_hull_meV_per_atom": 0, "magnetic_order": "none"}, "notes_on_the_results": {"notes": ["Electrons, whose edge lies at the zone-boundary point k = (0.5, 0, 0.5): 22.6 mₑ at 18° from the normal to the ac plane, 51 at 5° from [101] and 69 at 31° from the normal to the bc plane, with a harmonic mean of 38.4. Their density-of-states mass, with all bands and valleys, is 16.8 mₑ. At the edge's own wavevector, the next band lies 0.04 eV higher. Among the states within 0.1 eV of the edge, that vertical distance falls to zero.", "Holes, whose edge lies at the zone-boundary point k = (0, 0.5, 0.5): 160 mₑ at 16° from the normal to the bc plane, 390 at 11° from the normal to the ab plane and 570 at 20° from b, with a harmonic mean of 290. Their density-of-states mass, with all bands and valleys, is 20.5 mₑ. At the edge's own wavevector, the next band lies 0.06 eV lower. Among the states within 0.1 eV of the edge, that vertical distance falls to about 0.04 eV."], "on_the_method": {"known_error": "We have no test on bands as narrow as its electrons' and holes', whose masses depend strongly on the functional, and whose real carriers often hop as small polarons."}}, "run_times": {"this_property": ["r²SCAN single point with band energies, 4 runs (44 atoms, 18 k-points): from 30 s (bands at 74 k-points) to 3.5 min (bands at 320 k-points) on 16 vCPUs, summing to 7.8 min.", "BoltzTraP2, band interpolation and Boltzmann transport (44 atoms, 25 bands, 72 irreducible k-points): 4 s on 4 vCPUs (AMD EPYC).", "Together these used 2.1 vCPU-hours."]}}